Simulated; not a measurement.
{"formula": "KLi4Ag3Cl12", "space_group": "Im-3", "property": "band gap", "method": {"name": "HSE06, without phonons or spin–orbit coupling", "program": "dft", "known_error": "In our tests HSE06 and r²SCAN disagreed on which magnets are half-metals, as on Co₂MnSi and Co₂FeSi, and we have no test of one spin's gap against measurement."}, "notes": ["HSE06 exaggerates a metal's splitting of the spins, and can make a half-metal of one that really has no such gap, or no moments.", "The calculation keeps the crystal's symmetry, so it could miss a gap that needs orbitals or charges to order, or atoms to pair.", "The remaining notes are on the crystal's structure and ground state.", "Without a U, r²SCAN can turn an insulating oxide or halide with moments into a metal.", "r²SCAN can give a metal moments that are too large, or that the real one lacks, and can choose the wrong order."], "caution": "The crystal's structure or ground state is in some doubt; see the notes after the results.", "values": {"band_gap_eV": 0.0, "gap_of_one_spin_eV": 2.27, "sizes_of_the_largest_moments_within_atomic_spheres_μB": {"Ag": 0.29}}, "structure": {"cell": {"a": 9.486}, "sites": [["K", "2a", 0, 0, 0], ["Li", "8c", 0.25, 0.25, 0.25], ["Ag", "6b", 0, 0.5, 0.5], ["Cl", "24g", 0, 0.175, 0.3149]], "relaxed_in": "r²SCAN", "starting_structure": "a calculated one from the Alexandria database"}, "ground_state": {"method": "r²SCAN", "program": "dft", "energy_above_hull_meV_per_atom": 20, "band_gap_eV": 0.0, "magnetic_order": "ferromagnetic", "kind_of_order_is_decided_in_this_method": false}, "notes_on_the_results": {"notes": ["It is a half-metal in HSE06: the minority spin has a gap of 2.27 eV, with the Fermi level about 1.1 eV above the gap's lower edge.", "In r²SCAN it is a half-metal too.", "The remaining notes are on the crystal's structure and ground state.", "The magnetic order is undecided, since the lowest states are too close to rank with confidence.", "The ground state's Fermi level lies less than 0.1 eV above a gap of about 0.8 eV, with 2 electrons between them for every 20 atoms, and less than 0.1 eV below a gap of about 0.4 eV, with 1 hole between them for every 20 atoms."]}, "run_times": {"this_property": ["HSE06 single point with band energies (20 atoms, 32 k-points, bands at 3 k-points, spin-polarised): 74 s on 16 vCPUs (Intel Xeon).", "PBEsol+U single point (20 atoms, 2×2×2 k-mesh, spin-polarised): 10 s on 4 vCPUs (Intel Xeon).", "HSE06 single point (20 atoms, 32 k-points, spin-polarised): 25 s on 16 vCPUs (AMD EPYC).", "Together these used 27 vCPU-minutes."]}}